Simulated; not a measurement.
{"formula": "Hf4Bi2AsP", "space_group": "P-3m1", "property": "electric field gradients and quadrupole couplings", "method": {"name": "r²SCAN", "program": "dft", "known_error": "In our tests on 74 crystals, 83 quadrupole couplings of various elements lay typically 10% from the measured ones, and within 25% four times in five, though small ones can be far off."}, "notes": ["The gradients are for atoms at rest. Vzz is the tensor's principal value of largest size. A coupling is the size of eQVzz/h, for the isotope's tabulated quadrupole moment Q (Stone, IAEA, INDC(NDS)-0833, 2021, and for Bi arXiv:2503.19488). A site's number counts its element's sites in the structure's order. The gradients are calculated with harder PAW data than usual, which can change the gradients at elements other than Bi by about a tenth.", "Spin–orbit coupling is left out, which can move the gradients at and beside Hf and Bi. In our tests it moved some heavy elements' by next to nothing, and Bi's in Bi₂Se₃ by over half."], "caution": "Some of these results are doubtful; see the notes after them.", "structure": {"cell": {"a": 3.885, "c": 13.354}, "sites": [["Hf", "2d", "1/3", "2/3", 0.1055], ["Hf", "2d", "1/3", "2/3", 0.4042], ["Bi", "2d", "1/3", "2/3", 0.7465], ["As", "1a", 0, 0, 0], ["P", "1b", 0, 0, 0.5]], "relaxed_in": "r²SCAN", "starting_structure": "a calculated one from the Open Quantum Materials Database"}, "values": {"sites": {"Hf1": {"Vzz_1e21_V_per_m2": -4.24, "asymmetry": 0.0, "isotope": "177Hf", "quadrupole_coupling_size_MHz": 346, "highest_NQR_line_MHz": 74.1}, "Hf2": {"Vzz_1e21_V_per_m2": -4.18, "asymmetry": 0.0, "isotope": "177Hf", "quadrupole_coupling_size_MHz": 341, "highest_NQR_line_MHz": 73.0}, "Bi": {"Vzz_1e21_V_per_m2": -9.57, "asymmetry": 0.0, "Vzz_axis": "along c", "isotope": "209Bi", "quadrupole_coupling_size_MHz": 97.7, "highest_NQR_line_MHz": 16.3}, "As": {"Vzz_1e21_V_per_m2": 0.65, "asymmetry": 0.0, "isotope": "75As", "quadrupole_coupling_size_MHz": 4.9, "highest_NQR_line_MHz": 2.45}, "P": {"Vzz_1e21_V_per_m2": -0.1, "asymmetry": 0.0}}}, "ground_state": {"method": "r²SCAN", "program": "dft", "energy_above_hull_meV_per_atom": 2, "magnetic_order": "none"}, "notes_on_the_results": {"notes": ["By Löwdin's projections, Bi's p orbital along the axis of Vzz holds 1.27 electrons, and the two across it 1.20 each on average. These counts move charge from anions to cations, so they compare only between sites with like neighbours, and to about 0.03 electron. In our tests an imbalance of under 0.2 electron followed the gradient poorly.", "At Hf1, Hf2, As and P, a coarser mesh of k-points may change the gradient by up to a quarter, or by 0.04 × 10²¹ V/m² where it is small."]}, "run_times": {"this_property": ["r²SCAN single point with electric field gradients, 2 runs (8 atoms, 800 eV cutoff): 24 s (1,280 k-points) and 58 s (2,592 k-points) on 16 vCPUs (AMD EPYC).", "r²SCAN single point (8 atoms, 676 k-points): 42 s on 4 vCPUs (AMD EPYC).", "Together these used 25 vCPU-minutes."]}}